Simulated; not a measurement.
{"formula": "AuSn3Sb2", "space_group": "Immm", "property": "relaxed structure and formation energy", "method": {"name": "r²SCAN+rVV10", "program": "dft"}, "notes": ["A learned potential took the relaxation's first steps, and DFT finished it. No distortion of lower symmetry was looked for, except any that an order of spins or orbitals brings, so the crystal may be unstable against one.", "The values with spin–orbit coupling rest on a further run, with no atom moved. All the others leave it out.", "The hull is built from a list of measured and predicted phases of these elements, in the same method. Most of those were relaxed by a learned potential and then loosely by DFT, which in a few left the potential's cell as it was.", "In our tests the cohesive energies of 22 transition metals missed by 0.4 eV per atom on average, and a compound carries its elements' errors in proportion.", "The states at the Fermi level are averaged over about 0.1 eV.", "A label such as Sn1 counts that element's sites, in the structure's order.", "The formation energy is relative to fcc Au, grey Sn and rhombohedral Sb.", "Our list of phases has no other structure of this formula, so none was compared."], "values": {"formation_energy_eV_per_atom": 0.065, "energy_above_hull_meV_per_atom": 129, "cohesive_energy_eV_per_atom": 3.24, "band_gap_eV": 0.0, "states_at_fermi_level_per_eV_per_atom": 0.46, "unenhanced_sommerfeld_coefficient_mJ_per_K2_per_mol_of_atoms": 1.09, "density_g_per_cm3": 8.59, "volume_Å3_per_atom": 25.67, "magnetic_order": "none", "formation_energy_with_spin_orbit_eV_per_atom": 0.069, "band_gap_with_spin_orbit_eV": 0.0, "states_at_fermi_level_with_spin_orbit_per_eV_per_atom": 0.46, "dimensions_of_bonding": 3, "is_polar": false, "nearest_neighbours_Å": {"Au–Sn": 2.74, "Sn–Sb": 3.07}, "neighbours": {"Au": "6 Sn (2 at 2.74 and 4 at 3.10 Å, the nearest two 180° apart) and 2 Au at 3.31 Å", "Sn1": "2 Sb at 3.08 Å, 4 Au at 3.10 Å and 2 Sn at 3.31 Å", "Sn2": "1 Au at 2.74 Å, 5 Sb (1 at 3.07 and 4 at 3.12 Å) and 2 Sn at 3.31 Å", "Sb": "6 Sn (1 at 3.07, 1 at 3.08 and 4 at 3.12 Å) and 2 Sb at 3.31 Å"}, "lowest_mixture_of_other_formulas": [{"formula": "AuSnSb", "space_group": "Pbca", "share_of_atoms": 0.5, "formation_energy_eV_per_atom": -0.118, "structure_is_by_analogy": true}, {"formula": "SnSb", "space_group": "C2/m", "share_of_atoms": 0.333, "formation_energy_eV_per_atom": -0.014, "structure_is_by_analogy": true}, {"formula": "Sn", "share_of_atoms": 0.167}], "energy_above_that_mixture_meV_per_atom": 129}, "structure": {"cell": {"a": 3.305, "b": 5.239, "c": 17.789}, "sites": [["Au", "2a", 0, 0, 0], ["Sn", "2c", 0.5, 0.5, 0], ["Sn", "4i", 0, 0, 0.1541], ["Sb", "4i", 0, 0, 0.3269]], "relaxed_in": "r²SCAN+rVV10", "before_relaxation": {"source": "a calculated one from the Alexandria database", "space_group": "Immm", "cell": {"a": 3.258, "b": 5.412, "c": 18.144}, "sites": [["Au", "2a", 0, 0, 0], ["Sn", "2c", 0.5, 0.5, 0], ["Sn", "4i", 0, 0, 0.1541], ["Sb", "4i", 0, 0, 0.3281]]}}, "notes_on_the_results": {"notes": ["No moments survive from a start with parallel spins."], "on_the_method": {"known_error": "On compounds with a large volume per atom in our tests, it missed measured formation enthalpies by 0.06 eV per atom and volumes by 1.7% on average. Its competing phases and elements may have used any of our builds. Put on one zero, their energies agreed within 0.13 meV per atom in nine of ten, but about one magnetic run in fifty ended in another state."}}, "run_times": {"relaxation_and_ground_state": ["The learned potential PET-MAD, first guess at the structure, which DFT may not use (6 atoms): 10 s on 4 vCPUs (AMD EPYC).", "r²SCAN+rVV10 single point, 4 runs (6 atoms): from 12 s (64 k-points, spin-polarised) to 22 s (560 k-points) on 4 vCPUs (Intel Xeon), summing to 64 s.", "r²SCAN+rVV10 relaxation (6 atoms, 288 k-points, 6 steps): 10 s on 16 vCPUs (Intel Xeon).", "r²SCAN+rVV10 single point with band energies (6 atoms, 336 k-points, bands at 229 k-points): 11 s on 16 vCPUs (Intel Xeon).", "r²SCAN+rVV10 single point with density of states (6 atoms, 120 k-points, 960-point k-mesh for the density of states): 19 s on 4 vCPUs (Intel Xeon).", "r²SCAN+rVV10+SOC single point with density of states (6 atoms, 120 k-points, 960-point k-mesh for the density of states): 34 s on 16 vCPUs (Intel Xeon).", "Together these used 21 vCPU-minutes."]}}